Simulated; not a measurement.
{"property": "adsorption energy", "adsorbate": "EtI", "adsorbate_name": "iodoethane", "adsorbate_formula": "C2H5I", "surface": "bare Mo(110)", "series": ["Adsorption of ethyl compounds, EtX, on bare Mo(110), changing the head group X", "Adsorption of EtI on the close-packed faces of bare metals, changing the metal", "Adsorption of EtI on the metals, nitrides and oxides that meet in selective deposition, changing the surface"], "definition": "The energy of the slab with one adsorbate, less those of the relaxed clean slab and the free adsorbate, so that a negative one means binding. It has no zero-point, thermal or spin–orbit term.", "method": "Plane-wave PAW DFT, with a dipole correction and Gaussian smearing of 0.2 eV, extrapolated to none. r²SCAN+rVV10 relaxed the slabs at a cutoff of 570 eV with a Γ-centred 3×3 mesh. rev-vdW-DF2 and vdW-DF2 each relaxed the lowest structure and its references again, with no search of its own (so a looser form may be lower in it) and with the slab scaled to its own lattice, at 510 eV (570 for vdW-DF2). The free adsorbate is in a box, at Γ with 0.01 eV of smearing. The DFT code's cutoffs are the middle of a smooth edge, and its single points have its search for lower electronic states. The slab's runs have no spin.", "slab": "The slab was cut from the bulk crystal, with 4 atomic layers. The lowest 2 are held at the bulk's places. Its cell has 64 Mo, and one adsorbate on one side, which is 0.89 per nm².", "search": "The learned potential PET-MAD with D3 and another learned potential proposed poses from 240 starts and 48 further moves. DFT took a few steps in 11 trials, and went on to relax 6. The search was for the whole molecule, and didn't look for its reactions, whose products may lie much lower. Starts were put in contact, so a barrier may lie between the gas and a structure here.", "known_errors": "Against 16 measured energies of NH₃ and small organic molecules on Cu, Ag, Au and Pt, r²SCAN+rVV10 failed our check. It missed them by 0.22 eV on average (31% of their mean), always binding too strongly, and changes between like cases by 0.22 eV (42%). The other methods' errors in the energies were 11% in rev-vdW-DF2, 34% in vdW-DF2 and 55% in RPBE (4 cases). Against the RPA on its own structures, on Cu, Ru, Mo and TiN, r²SCAN+rVV10 bound molecules more strongly by 0.42 eV on average (44%, in 38 cases), and atoms and radicals by 0.45 eV (12%, in 17). rev-vdW-DF2 did so by 21% and 13%. In 70 random cases, two searches that were at least as thorough as this one differed by over 0.05 eV in five (by up to 1.2 eV, or about 50%), and in a sixth only one of them found a minimum with the molecule whole. So a lower structure is missed in a few per cent or more. In 25 cases, 1.3 to 2 times the area moved the energy by 0.02 eV on average (1%), and 0.19 at most. On ten metallic faces two more held layers moved CO's and O's energies by 0.06 eV on average (2%), and by 0.13 at most.", "adsorption_energy_eV": {"r²SCAN+rVV10": -1.56, "rev-vdW-DF2": -1.41, "vdW-DF2": -0.87}, "agreement": "The 3 functionals agree on the sign. They span 0.69 eV, or 44% of r²SCAN+rVV10's value.", "lower_product_from_another_start": {"about": "So in r²SCAN+rVV10 the whole adsorbate is at best metastable. The barrier to this wasn't calculated and may be high, and other products may lie lower.", "binding": "It is split into C2H5 (bonded to the surface's Mo) and I (bonded to the surface's Mo). Within the adsorbate 1 I–C bond opened.", "energy_from_the_same_zero_eV": {"r²SCAN+rVV10": -3.78, "rev-vdW-DF2": -3.42, "vdW-DF2": -2.39}}, "log10_of_the_desorption_rate_per_s": {"about": "Only an estimate, which takes the binding energy for the barrier. Its prefactor of 1e16 per second is assumed, and could be off by two or three powers of ten. Each 0.1 eV of error in the energy is about another, and r²SCAN+rVV10 mostly binds too strongly, so the true rate is probably higher, and may lie outside the range. A reaction may come first.", "150 °C": {"r²SCAN+rVV10": -3, "range_over_the_functionals": [-3, 6]}, "300 °C": {"r²SCAN+rVV10": 2, "range_over_the_functionals": [2, 8]}}, "in_r²SCAN+rVV10": {"geometry": {"about": "A bond here is a distance within 0.4 Å of the sum of two covalent radii, or 0.3 Å with H.", "binding": "Its I is bonded to 3 Mo of the surface, in a hollow with no atom of the next layer beneath it.", "bonds_to_the_surface": {"adsorbate I (which had bonds to 1 C) to surface Mo": {"ang": [2.79, 2.82, 3.29], "bond_index_ICOBI": [0.36, 0.35, 0.11]}}, "height_of_its_lowest_I_over_the_outermost_Mo_ang": 2.43, "its_most_changed_bonds_free_and_adsorbed_ang": {"I–C": [[2.167, 2.316]], "C–H": [[1.089, 1.108], [1.089, 1.095], [1.094, 1.092], [1.086, 1.088]], "C–C": [[1.508, 1.49]]}, "largest_move_in_the_slab_but_for_H_ang": {"Mo": 0.09}, "shortest_distance_to_its_periodic_images_ang": 7.73}, "parts_of_the_energy_eV": {"straining_the_slab": 0.08, "straining_the_adsorbate": 0.11, "joining_the_two_in_those_shapes": -1.75}, "rVV10's_term_within_the_whole_eV": -0.45, "bader_charges_e": {"net_on_the_adsorbate's_atoms": -0.18, "at_its_closest_bonds_before_and_after": {"adsorbate I (which had bonds to 1 C)": [-0.04, -0.14], "surface Mo": [-0.07, 0.04]}}, "dipole_of_the_free_adsorbate_debye": 2.11, "work_function_clean_and_covered_eV": [4.74, 3.84], "d_band_centre_of_the_clean_site_from_the_fermi_level_eV": {"Mo": -0.22}, "other_relaxed_structures": [{"binding": "Its I is bonded to 2 Mo of the surface.", "closest_bonds": ["adsorbate I (which had bonds to 1 C) to surface Mo, 2.80 Å", "adsorbate I (which had bonds to 1 C) to surface Mo, 2.81 Å"], "energy_from_the_same_zero_eV": -1.56}], "structure": {"about": "In Å, from the slab's nearest atom, with z along the outward normal.", "cell_ang": [[10.891, 0.0, 0.0], [-3.63, 10.268, 0.0], [0.0, 0.0, 28.0]], "adsorbate": ["C -0.10 0.02 3.28", "C -1.05 -0.93 3.91", "I -2.76 -1.43 2.44", "H -0.57 0.97 3.00", "H 0.38 -0.42 2.39", "H 0.74 0.25 3.95", "H -1.61 -0.54 4.76", "H -0.64 -1.92 4.12"], "nearest_atoms_of_the_slab": ["Mo 0.00 0.00 0.00", "Mo -2.78 0.02 0.05", "Mo -1.79 -2.61 0.07", "Mo 0.90 -2.58 0.00", "Mo -4.60 -2.59 -0.02", "Mo 2.72 -0.01 0.00", "Mo -0.93 2.58 0.00", "Mo -5.50 0.00 0.01", "Mo 1.79 2.58 0.01", "Mo -3.65 -5.15 0.01"]}}, "as_the_other_functionals_relaxed_it": {"rev-vdW-DF2": {"lattice_longer_by_percent": 0.1, "bond_from_its_I_to_Mo_ang": 2.81}, "vdW-DF2": {"lattice_longer_by_percent": 2.7, "binding": "Its I is bonded to 2 Mo of the surface.", "bond_from_its_I_to_Mo_ang": 2.96}}, "orbital_levels_from_the_vacuum_eV": {"about": "An empty level within 1.2 eV of the vacuum is left out.", "r²SCAN+rVV10": {"free_adsorbate": {"highest_filled": -6.31, "lowest_empty": -1.49}}}, "runs_below": "They are those on the slab with its adsorbate, and any that ran out of memory. The references' had like inputs, and are left out with their warnings. The first steps were stopped after six on purpose, which the DFT code can call a failure.", "run_times": ["relaxations with a learned potential, and not DFT (72 atoms): 17 s on one shared H100.", "search for poses with the learned potential PET-MAD-S 1.6.0 and D3 (72 atoms): 663 s on 16 vCPUs (AMD EPYC).", "r²SCAN+rVV10 first steps from several poses in the DFT code, 4 runs (72 atoms): 516 to 2,552 s each on 8 vCPUs (AMD EPYC).", "r²SCAN+rVV10 relaxation, 6 runs (72 atoms): 203 to 756 s each on 8 vCPUs (AMD EPYC).", "run in the DFT code that needed more memory, 2 runs: 310 to 628 s each on 8 vCPUs (AMD EPYC).", "r²SCAN+rVV10 single point (72 atoms): 401 s on 16 vCPUs (AMD EPYC).", "r²SCAN+rVV10 single point, 3 runs (72 atoms): 425 to 480 s each on 8 vCPUs (AMD EPYC).", "rev-vdW-DF2 relaxation, 2 runs (72 atoms): 310 to 578 s each on 8 vCPUs (AMD EPYC).", "rev-vdW-DF2 single point, 2 runs (72 atoms): 100 to 123 s each on 8 vCPUs (AMD EPYC).", "vdW-DF2 relaxation, 2 runs (72 atoms): 1,197 to 1,599 s each on 8 vCPUs (AMD EPYC).", "vdW-DF2 single point, 2 runs (72 atoms): 70 to 73 s each on 16 vCPUs (AMD EPYC)."]}